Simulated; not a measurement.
{"film": "amorphous Ga₂O₃", "defect": "one added H", "method": "Plane-wave PAW DFT in VASP 6.6.1, with the potentials In_d, Ga_d_GW, Zn, O and H, at 450 eV, in a periodic amorphous cell of about 72 metal atoms, made self-consistent at the one k-point (¼, ¼, ¼). Each run begins with a rough one in PBEsol, which in a charged cell gives a BRMIX warning, as it starts from neutral atoms. Every run is a single point at a structure that r²SCAN relaxed in our DFT code, in a cell that a learned potential had quenched. A defect's structure is a minimum from a search about one site. It needn't be the lowest there, nor its charge the stable one. The cell has one defect for about 100 O, and a uniform background cancels any charge. Its O are matched to the perfect film's by the least movement, which also names any vacant site, and a distance from the defect is from the nearest of that site and its H. r²SCAN and LAK are meta-GGAs, and HSE06 is a screened hybrid. A shift is a core electron's binding energy, as XPS sees it, less its element's mean in the perfect cell. An initial-state shift has no hole, and is that of the depth of r²SCAN's 1s level, for the metals too. A shift with the hole comes from the cost in total energy of taking an electron from one atom's O 1s, In 3d, Ga 2p or Zn 2p shell and out of the cell, while the valence electrons relax, without spin, and the atoms and the other core electrons are held. That cost less the 1s level's depth is set against its mean over eight O, or two atoms of that metal, drawn at random from the perfect cell, and the difference is added to the initial-state shift. A defect's cell is aligned with the perfect one on the levels of the half of the atoms that lie furthest from the defect. The atoms described are any hydroxyl's O, the nearest metal to any H on metal and, where electrons are trapped, the nearby metal or pair of metals whose spheres gain most s electrons in r²SCAN. Beside an H, those must also match the metals that hold the electrons in our DFT code. If that leaves no O or no metal, the most changed one is added, which is that within 4 Å whose 1s level the defect moves most, up or down. In, Ga and Zn count as bonded to O within 2.65, 2.35 and 2.5 Å, and to H within 2.45, 2.2 and 2.25, and H to O within 1.3.", "film's_making": "The film is modelled by 8 cubic, periodic and stoichiometric cells of 180 atoms, with no surface and no hydrogen of their own. A learned potential cooled each from a melt, at 10 K/ps from 1,900 to 700 K, at no pressure. r²SCAN relaxed the cells to zero pressure, though a cube keeps a shear stress of about 1 GPa, and aged them: it put a vacancy (neutral, and +2) or a proton at each O, or a hydride beside each metal atom, relaxed, undid that and relaxed again, and kept any form that was over 0.04 eV lower with no O–O or metal–metal bond. A wider search can still find lower ones. A sputtered or ALD film isn't made so, and its structure may differ.", "known_errors": "An initial-state shift can have the wrong sign beside a defect: in our first 450 or so defects, r²SCAN's hole added 0.4 to 1.0 eV at a hydroxyl, and took 0.3 to 1.0 eV from a metal with trapped electrons, 0.2 ± 0.1 from a hydride's metal and 0.1 ± 0.2 from an O beside a vacancy. Beside a charged defect that was alone, with no free carriers, the shifts would be roughly 0.2 eV higher for each positive charge and lower for each negative one, which can be 100% of them, and that isn't added. The few drawn atoms leave the zero of the shifts with a hole unsure by about 0.04 eV, or 8% of a shift of 0.5 eV. In five defects' cells, a cutoff of 600 eV or four k-points moved r²SCAN's shifts by at most 0.01 eV, or 2% of their mean size. Between gases, such shifts were within about 5% of those of PySCF with all electrons, though each metal had only two or three gases. No larger cell was tried, and no second code has repeated a film.", "lab_check": "Against hydroxyls' measured O 1s shifts in eight crystalline hydroxides and oxyhydroxides, r²SCAN's were 14% (0.16 eV) off on average, mostly too small, which passes our bar of 25%. LAK's and HSE06's were 12% off. In amorphous InGaZnO₄, ZnGa₂O₄ and ZnAl₂O₄, seven separations of O 1s from a metal's line, less the same in that metal's own oxide, were 92% (0.23 eV) off in r²SCAN, which misses that bar, though the sources themselves scatter by 0.1 to 0.3 eV. The shifts of metal–metal bonds in GaSe and InSe had the right sign and were 33% too small, but are too few for a test. No shift at a vacancy or a hydride was checked.", "series": "XPS shifts: added H atoms in amorphous Ga₂O₃", "cell": {"name": "cell 8, site 129", "atoms_with_no_defect": "Ga72 O108", "side_Å": 12.96, "film's_density_g/cm³": 5.26}, "charge": "−1", "hydrogen_is": "H on metal", "atoms_within_4_Å_of_the_defect_or_described_below,_by_their_numbers_in_this_cell,_xyz_in_Å": "H 180: 0.00 0.00 0.00; Ga 69: 0.62 0.78 -1.25; Ga 2: -2.01 -0.96 0.66; O 167: -1.86 0.71 1.53; O 104: 2.44 0.31 -0.87; O 161: -0.16 -0.31 -2.61; O 72: -1.03 -2.47 0.08; O 76: 0.26 2.61 -0.67; O 90: -2.46 -0.25 -1.11; Ga 53: -0.05 -2.66 -1.48; Ga 52: -0.57 0.40 3.00; Ga 60: 0.25 3.02 1.09; O 126: 1.74 -2.54 -1.08; O 93: 0.36 2.06 2.64; O 132: -1.34 -1.35 2.93; Ga 29: -2.02 -1.05 -2.68; O 152: 1.39 1.87 -2.82; Ga 41: -2.80 2.25 1.02; O 109: 1.22 -0.05 3.55; Ga 32: 3.09 -1.35 -1.67; O 80: -2.47 2.74 -0.78; Ga 3: 3.83 0.82 0.19; Ga 57: -3.43 1.31 -1.46", "about_this_form": ["This form came from a search for H on metal, which usually isn't the lowest at this charge: in r²SCAN a hydroxyl beside a metal–metal bond is often lower."], "atoms": [{"line": "O 1s of atom 72", "is": "the most changed O within 4 Å", "neighbours_(and_how_many_O_each_metal_has)": "Ga at 1.85 Å (4 O), Ga at 1.89 Å (4 O), Ga at 2.07 Å (5 O)", "from_the_defect_Å": 2.68, "in_the_perfect_film": "Ga at 1.77 Å (4 O), Ga at 1.79 Å (4 O)", "moved_from_there_Å": 0.63, "initial-state_shift_in_r²SCAN_eV": -0.16, "of_which_the_change_from_the_perfect_film_eV": 0.94, "shift_with_the_hole_eV": {"r²SCAN": -0.3, "LAK": -0.28, "HSE06": -0.3}}, {"line": "Ga 2p of atom 69", "is": "the nearest metal to an H on metal", "neighbours": "O at 1.90, 1.92, 1.95 and 2.07 Å; H at 1.60 Å; nearest metal Ga at 2.95 Å", "from_the_defect_Å": 1.6, "in_the_perfect_film": "O at 1.82, 1.84, 1.85 and 1.89 Å; nearest metal Ga at 2.94 Å", "moved_from_there_Å": 0.39, "initial-state_shift_in_r²SCAN_eV": -0.33, "of_which_the_change_from_the_perfect_film_eV": -0.53, "shift_with_the_hole_eV": {"r²SCAN": -0.53, "LAK": -0.52, "HSE06": -0.56}}], "other_atoms_within_4_Å": {"columns": "the atom (and its neighbours), its distance from the defect in Å, its initial-state shift in r²SCAN, and the change in that from the perfect film, in eV", "rows": ["Ga 2 (4 O) 2.32 0.00 0.57", "O 167 (Ga3) 2.52 -0.15 -0.07", "O 104 (Ga3) 2.60 -0.39 -0.54", "O 161 (Ga3) 2.63 -0.13 -0.27", "O 76 (Ga3) 2.71 -0.08 -0.33", "O 90 (Ga3) 2.71 -0.09 0.08", "Ga 53 (4 O) 3.05 -0.02 0.39", "Ga 52 (5 O) 3.08 -0.24 0.05", "Ga 60 (4 O) 3.22 -0.18 -0.08", "O 126 (Ga3) 3.26 0.21 -0.02", "O 93 (Ga3) 3.37 -0.16 0.02", "O 132 (Ga3) 3.49 -0.54 0.17", "Ga 29 (5 O) 3.52 0.08 0.00", "O 152 (Ga3) 3.66 -0.19 -0.65", "Ga 41 (5 O) 3.74 -0.31 -0.01", "O 109 (Ga3) 3.75 -0.51 0.06", "Ga 32 (5 O) 3.76 -0.43 -0.23", "O 80 (Ga3) 3.77 -0.34 -0.06", "Ga 3 (5 O) 3.93 -0.07 -0.23", "Ga 57 (4 O) 3.95 -0.14 0.04"]}, "initial-state_shifts_in_r²SCAN_of_the_cell's_108_O": {"mean_change_from_the_perfect_film_of_the_12_within_4_Å_eV": -0.06, "greatest_eV": {"here": 0.71, "at_the_same_sites_in_the_perfect_film": 0.71}, "number_over_+0.8_eV": {"here": 0, "at_the_same_sites_in_the_perfect_film": 0}}, "rough_addition_to_the_shifts_beside_the_defect_if_it_were_alone,_with_no_background_or_free_carriers,_as_a_point_charge_in_the_film's_calculated_static_permittivity_eV": -0.23, "mean_seconds_for_one_hole_on_16_vCPUs,_with_the_last_two_starting_from_r²SCAN's_orbitals": {"the start in PBEsol": 310, "r²SCAN": 382, "LAK": 399, "HSE06": 2968}, "run_times": ["r²SCAN ground state, with core levels and field gradients, in VASP, 2 runs (180 to 181 atoms): 430 to 736 s each on 16 vCPUs (AMD EPYC).", "single points with a core hole in r²SCAN, then LAK, then HSE06, in VASP, 2 runs (181 atoms): 3,545 to 4,578 s each on 16 vCPUs (AMD EPYC).", "LAK ground state, with core levels and field gradients, in VASP (181 atoms): 688 s on 16 vCPUs (AMD EPYC).", "HSE06 ground state, with core levels and field gradients, in VASP (181 atoms): 4,776 s on 16 vCPUs (AMD EPYC)."]}